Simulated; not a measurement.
{"formula": "Ni5Rh5Pt2", "space_group": "C2/m", "property": "magnetic ground state among collinear orders", "method": {"name": "r²SCAN", "program": "dft", "known_error": "On metals of V to Ni other than oxides and halides in our tests, it told rightly whether a magnet has a net moment or is an antiferromagnet in 82 of 96, made strong magnets' net moments 14% too large on average, and gave moments to 13 of 22 that have no magnetic order. Its competing phases and elements may have used any of our builds. Put on one zero, their energies agreed within 0.13 meV per atom in nine of ten, but about one magnetic run in fifty ended in another state."}, "notes": ["The moments are spins alone, and a site's is that within a sphere whose radius is about 0.4 of its atom's shortest bond.", "A label such as Ni1 counts that element's sites, in the structure's order.", "The values with spin–orbit coupling rest on a further run, with no atom moved and the spins started along c. All the others leave it out.", "Moments that are too large can reverse the polarisation's sign, as they do in iron.", "In our tests r²SCAN made most magnetic metals' net moments too large, a few by over half. A weak moment can be several times too large, and even a large one may not be real.", "The magnetic orders were compared without spin–orbit coupling, which is strong on Rh, and can change which is lowest."], "caution": "Some of these results are doubtful; see the notes after them.", "values": {"magnetic_order": "ferromagnetic", "kind_of_order_is_decided_in_this_method": true, "net_moment_μB_per_formula_unit": 9.8, "magnetisation_T": 0.73, "site_moments_μB": {"Ni1": 1.0, "Ni2": 0.97, "Ni3": 1.0, "Rh1": 0.93, "Rh2": 0.93, "Rh3": 0.89, "Pt": 0.41}, "spin_polarisation_at_fermi_level_percent": -37, "with_spin_orbit": {"sizes_of_spin_moments_μB": {"Ni": 0.97, "Rh": 0.89, "Pt": 0.39}, "net_spin_moment_μB_per_formula_unit": 9.59}, "without_it_on_the_same_k_points": {"sizes_of_spin_moments_μB": {"Ni": 0.99, "Rh": 0.92, "Pt": 0.41}, "net_spin_moment_μB_per_formula_unit": 9.87}, "list_of_orders": [{"order": "parallel spins", "energy_meV_per_magnetic_atom": 0}, {"order": "no moments", "energy_meV_per_magnetic_atom": 67}]}, "structure": {"cell": {"a": 11.265, "b": 3.7, "c": 8.355, "beta": 116.79}, "sites": [["Ni", "2a", 0, 0, 0], ["Ni", "4i", 0.0812, 0, 0.744], ["Ni", "4i", 0.1634, 0, 0.499], ["Rh", "2d", 0, 0.5, 0.5], ["Rh", "4i", 0.2513, 0, 0.2603], ["Rh", "4i", 0.4138, 0, 0.7419], ["Pt", "4i", 0.3387, 0, 0.0045]], "relaxed_in": "r²SCAN", "starting_structure": "a calculated one from the Alexandria database"}, "ground_state": {"method": "r²SCAN", "program": "dft", "energy_above_hull_meV_per_atom": 48}, "notes_on_the_results": {"notes": ["By their coarse meshes of k-points, the list's energies can be several meV off.", "The polarisation is averaged over about 0.1 eV, and is negative since it favours the minority spin.", "This is the lowest state found from 13 collinear starts. The list's distances and energies, per Ni or Rh atom, are from rougher runs with fewer k-points, on the structure relaxed from parallel spins. With the two compared states relaxed and with the full k-points, the best other state lies 59 meV per Ni or Rh atom higher."]}}